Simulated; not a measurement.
{"formula": "NiPd4", "space_group": "I4/mmm", "property": "magnetic ground state among collinear orders", "method": {"name": "r²SCAN", "program": "dft", "known_error": "On metals of V to Ni other than oxides and halides in our tests, it told rightly whether a magnet has a net moment or is an antiferromagnet in 82 of 96, made strong magnets' net moments 14% too large on average, and gave moments to 13 of 22 that have no magnetic order. Its competing phases and elements may have used one too. Put on one zero, their energies agreed within 0.13 meV per atom in nine of ten, but about one magnetic run in fifty ended in another state."}, "notes": ["The moments are spins alone, and a site's is that within a sphere whose radius is about 0.4 of its atom's shortest bond.", "A label such as Pd1 counts that element's sites, in the structure's order.", "Moments that are too large can reverse the polarisation's sign, as they do in iron.", "In our tests r²SCAN made most magnetic metals' net moments too large, a few by over half. A weak moment can be several times too large, and even a large one may not be real."], "caution": "Some of these results are doubtful; see the notes after them.", "structure": {"cell": {"a": 2.746, "c": 18.782}, "sites": [["Ni", "2a", 0, 0, 0], ["Pd", "4e", 0, 0, 0.1968], ["Pd", "4e", 0, 0, 0.4103]], "relaxed_in": "r²SCAN", "starting_structure": "a calculated one from the Alexandria database"}, "values": {"magnetic_order": "ferromagnetic", "kind_of_order_is_decided_in_this_method": true, "net_moment_μB_per_formula_unit": 2.16, "magnetisation_T": 0.36, "site_moments_μB": {"Ni": 1.11, "Pd1": 0.23, "Pd2": 0.36}, "spin_polarisation_at_fermi_level_percent": -63, "list_of_orders": [{"order": "parallel spins", "energy_meV_per_magnetic_atom": 0}, {"order": "spins opposed in none of the Ni–Ni pairs at 2.75 Å and half at 9.59 Å", "energy_meV_per_magnetic_atom": 7.6}, {"order": "spins opposed in none of the Ni–Ni pairs at 2.75 Å and all at 9.59 Å", "energy_meV_per_magnetic_atom": 18.9}, {"order": "spins opposed in 1/4 of the Ni–Ni pairs at 2.75 Å and 3/4 at 9.59 Å", "energy_meV_per_magnetic_atom": 71}, {"order": "spins opposed in all of the Ni–Ni pairs at 2.75 Å and half at 9.59 Å", "energy_meV_per_magnetic_atom": 102}]}, "ground_state": {"method": "r²SCAN", "program": "dft", "energy_above_hull_meV_per_atom": 2}, "notes_on_the_results": {"notes": ["By their coarse meshes of k-points, the list's energies can be several meV off.", "The polarisation is averaged over about 0.1 eV, and is negative since it favours the minority spin.", "This is the lowest state found from nine collinear starts. The list's distances and energies, per Ni, are from rougher runs with fewer k-points, on the structure relaxed from parallel spins. With the full k-points, and relaxed only where that promised a gain, the best other state of short period lies 17.3 meV per Ni higher. An order that turns over less often, as with two layers up and two down, lies closer to parallel spins, at +8.5 meV per Ni with the full k-points, but isn't counted as the best other state. The list leaves out further states, from +94 up."]}}